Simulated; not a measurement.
{"formula": "FeCo6", "space_group": "I4/mmm", "property": "relaxed structure and formation energy", "method": {"name": "r²SCAN", "program": "dft", "known_error": "On magnetic metals in our tests, it missed measured formation enthalpies by 0.08 eV per atom and volumes by 2% on average. Its competing phases and elements may have used any of our builds. Put on one zero, their energies agreed within 0.13 meV per atom in nine of ten, but about one magnetic run in fifty ended in another state."}, "notes": ["A learned potential took the relaxation's first steps, and DFT finished it. No distortion of lower symmetry was looked for, except any that an order of spins or orbitals brings, so the crystal may be unstable against one.", "The hull is built from a list of measured and predicted phases of these elements, in the same method. Most of those were relaxed by a learned potential and then loosely by DFT, which in a few left the potential's cell as it was.", "In our tests the cohesive energies of 22 transition metals missed by 0.4 eV per atom on average, and a compound carries its elements' errors in proportion.", "The states at the Fermi level are averaged over about 0.1 eV.", "A label such as Co1 counts that element's sites, in the structure's order.", "The formation energy is relative to ferromagnetic bcc Fe and ferromagnetic fcc Co (lower in r²SCAN than its usual form).", "Our list of phases has no other structure of this formula, so none was compared.", "r²SCAN puts the magnetic metals Cr, Fe and Co too low in energy beside many of their compounds, so one that has been made can seem unstable, most of all where that element is among its competing phases. In our tests, the formation energies of CoSb, Co₂P, Zr₂Co, HfCo₂, FeGe, FeSi and Cr₃Si lay about 0.1 to 0.2 eV per atom above measured ones, but those of Pt's alloys with Cr or Fe (CrPt₃, FePt, FePt₃ and Fe₃Pt) lay about as far below.", "r²SCAN can give a metal moments that are too large, or that the real one lacks, and can choose the wrong order."], "values": {"formation_energy_eV_per_atom": -0.06, "energy_above_hull_meV_per_atom": 3, "cohesive_energy_eV_per_atom": 4.78, "band_gap_eV": 0.0, "states_at_fermi_level_per_eV_per_atom": 0.8, "unenhanced_sommerfeld_coefficient_mJ_per_K2_per_mol_of_atoms": 1.9, "density_g_per_cm3": 8.75, "volume_Å3_per_atom": 11.1, "magnetic_order": "ferromagnetic", "kind_of_order_is_decided_in_this_method": true, "net_moment_μB_per_formula_unit": 14.35, "dimensions_of_bonding": 3, "is_polar": false, "nearest_neighbours_Å": {"Co–Co": 2.42, "Fe–Co": 2.44}, "neighbours": {"Fe": "10 Co (8 at 2.44 and 2 at 2.85 Å) and 4 Fe at 2.81 Å", "Co1": "13 Co (8 at 2.42 to 2.45 and 5 at 2.78 to 2.81 Å) and 1 Fe at 2.85 Å", "Co2": "14 Co (8 at 2.42 to 2.43 and 6 at 2.78 to 2.81 Å)", "Co3": "4 Fe at 2.44 Å and 10 Co (4 at 2.45, 5 at 2.81 and 1 at 2.84 Å)"}, "lowest_mixture_of_other_formulas": [{"formula": "Co", "share_of_atoms": 0.667}, {"formula": "Fe3Co4", "space_group": "I4/mmm", "share_of_atoms": 0.333, "formation_energy_eV_per_atom": -0.189, "structure_is_from": "Alexandria"}], "energy_above_that_mixture_meV_per_atom": 3}, "structure": {"cell": {"a": 2.808, "c": 19.703}, "sites": [["Fe", "2a", 0, 0, 0], ["Co", "4e", 0, 0, 0.1444], ["Co", "4e", 0, 0, 0.2855], ["Co", "4e", 0, 0, 0.428]], "relaxed_in": "r²SCAN", "before_relaxation": {"source": "a calculated one from the Alexandria database", "space_group": "I4/mmm", "cell": {"a": 2.857, "c": 19.197}, "sites": [["Fe", "2a", 0, 0, 0], ["Co", "4e", 0, 0, 0.1463], ["Co", "4e", 0, 0, 0.2854], ["Co", "4e", 0, 0, 0.4278]]}}, "run_times": {"relaxation_and_ground_state": ["The learned potential PET-OMat, first guess at the structure, which DFT may not use (7 atoms): 7 s on 4 vCPUs (Intel Xeon).", "r²SCAN single point, 22 runs: from 8 s (7 atoms, 675 k-points, light settings) to 43 s (7 atoms, 1,323 k-points, spin-polarised) on 4 vCPUs, summing to 7.9 min.", "r²SCAN single point, 19 runs (spin-polarised): from 8 s (14 atoms, 288 k-points, light settings) to 24 s (28 atoms, 144 k-points, light settings) on 16 vCPUs (AMD EPYC), summing to 3.8 min.", "r²SCAN relaxation, 5 runs (spin-polarised): from 14 s (7 atoms, 484 k-points, 7 steps) to 60 s (28 atoms, 120 k-points, 7 steps) on 16 vCPUs (AMD EPYC), summing to 2.2 min.", "r²SCAN single point with band energies (7 atoms, 1,323 k-points, bands at 245 k-points, spin-polarised): 14 s on 16 vCPUs (AMD EPYC).", "Together these used 2.2 vCPU-hours."]}}